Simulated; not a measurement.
{"subject": "Diffusion of one Ta adatom on Ru(0001) under 1.5% of biaxial compression", "series": ["Adatoms on Ru(0001) under 1.5% of biaxial compression, in which the adatom changes", "Ta adatoms on Ru(0001), under strain, in which the biaxial strain changes"], "substrate": "The cell has Ru₆₄ and one adatom, in 10.62 × 10.62 Å at 60°, and is 21.9 Å high. It was cut from the hcp crystal (a = 2.697 Å in r²SCAN+rVV10, and r²SCAN+rVV10's c/a of 1.577), with close-packed rows along x, and its lowest 32 atoms are held. The clean slab was relaxed in each semilocal method, also from one random shake, which found nothing lower by over 0.02 eV. No other reconstruction was tried, whatever the real face does.", "method": {"r²SCAN+rVV10": "Plane-wave PAW in the DFT code, with a cutoff of 450 eV (the middle of a smooth one), 3 × 3 k-points centred on Γ, Gaussian smearing of 0.15 eV extrapolated to zero, and a dipole correction. Sites and saddles were run without spin, unless a test of each found a lower magnetic state. Each site and saddle is converged to 0.03 eV/Å on DFT's own forces, and each saddle's DFT curvature along its path is negative or nearly zero, unless a doubt says otherwise. Forces had an SCF tolerance of 1e-6 eV an atom, which is looser than the default. Each energy had the default, and the program's search for lower electronic states.", "PBEsol": "Converged in the same way at its own lattice constant (-0.2%), with a cutoff of 420 eV. Its points began at r²SCAN+rVV10's, and it had no search of its own for other sites or paths.", "RPBE": "Converged in the same way at its own lattice constant (+1.4%), with a cutoff of 420 eV. Its points began at r²SCAN+rVV10's, and it had no search of its own for other sites or paths.", "search": "The learned potential PET-MAD-S v1.6.0 and then PET-OMAD-S v1.0.0, corrected to this case's 11 r²SCAN+rVV10 points, proposed the structures. From 6 unlike places it found 2 sites and traced 2 paths between sites, and 1 exchange with one surface atom, of which DFT followed the lowest if it came within about 0.6 eV of the hops. Every energy here is DFT's, but which sites a saddle joins, and the stability of each point in other directions, rest on that corrected potential. An exchange that DFT didn't follow can still end far below the adatom's lowest site.", "left_out": "The energies have no zero-point or thermal part, and no spin–orbit coupling. The cell is neutral, and the surface has no defects but those named."}, "known_errors": ["No measurement on a strained, capped, alloyed or partly covered metal was compared. Against 87 measured barriers on flat faces, mostly of metals, r²SCAN+rVV10's median error is 26% (0.08 eV), more often too high than too low, which misses our mark of 20%. Between cases that share an adatom or a substrate and differ by over 0.1 eV, it has the right order in 169 of 186 pairs, with a mean error of 47% of the mean difference. The measurements have errors too, and those of different laboratories sometimes differ severalfold. On the 67 that all three have, the median errors are 25% in r²SCAN+rVV10, 26% in PBEsol and 19% in RPBE.", "Against 26 measured adsorption energies of metal atoms, nearly all on metals, r²SCAN+rVV10's median error is 26% (0.53 eV; always guessing the measured median gives 15%), and it binds too strongly in 21. That misses our mark of 10%.", "A harder search from other starts, begun on another potential, was made for 24 random cases of this sort. It changed none of 31 barriers by over 0.03 eV, and 2 more had a value in only one of the searches. Rearranged structures are only met by chance, and it met one over 0.1 eV below the usual search's lowest in 1 of those cases. In one its lowest site was 1.6 eV (20%) higher.", "In 15 random cases on flat metals, two more layers with a finer k-mesh and more vacuum changed barriers by a mean of 0.01 eV (2% of their mean size) and at most 0.03 eV, and adsorption energies by a mean of 0.04 eV (1% or less of their mean size) and at most 0.14 eV. In 1 case the larger cell gave no barrier. In one more the two cells' lowest sites were unlike structures, 2.8 eV apart.", "In 11 random cases on flat metals, a wider cell changed barriers by a mean of 0.01 eV (3% of their mean size) and at most 0.07 eV, and adsorption energies by a mean of 0.04 eV (1% of their mean size) and at most 0.11 eV. In one more the two cells' lowest sites were unlike structures, 1.1 eV apart."], "meanings": "An adsorption energy is from the clean slab and the free atom, and is negative where the atom binds. A barrier for hopping is the highest saddle on the lowest route that was found from the adatom's lowest site to a copy of it, less that site's energy. A structure counts as rearranged, and not as a site, if an atom of the slab has left its place, or if the adatom lies over 2 Å below where it would touch the slab from above (by covalent radii).", "energies_eV": {"barrier for hopping, in the easiest direction": {"r²SCAN+rVV10": 0.541, "PBEsol": 0.528, "RPBE": 0.5}, "adsorption energy": {"r²SCAN+rVV10": -7.927, "PBEsol": -8.499, "RPBE": -7.106}}, "agreement_between_methods": ["The barrier for hopping spans 0.041 eV among these 3 methods, or 8% of their mean size.", "The adsorption energy spans 1.393 eV among these 3 methods, or 18% of their mean size.", "They agree on the sign of each energy that more than one of them gives."], "rates_per_second": {"about": "At 25, 100, 250 and 400 °C, for crossing one copy of that saddle from the site that its barrier counts from, by transition-state theory with no tunnelling or recrossing. Every method takes r²SCAN+rVV10's prefactors, which treat the adatom alone, on a held slab, as a quantum harmonic oscillator. The prefactors haven't been checked against measurements, and an error of 0.1 eV in a barrier changes a rate 49-fold at 25 °C and 5.6-fold at 400 °C.", "hopping, in the easiest direction": {"prefactor": "2.1e12, 2.1e12, 2.1e12, 2.1e12 (from vibrations of 2.5, 2.5 and 5.8 THz at the site, and 3.1 and 5.7 THz across the saddle)", "r²SCAN+rVV10": "1.5e3, 1.0e5, 1.3e7, 1.9e8", "PBEsol": "2.5e3, 1.6e5, 1.7e7, 2.3e8", "RPBE": "7.5e3, 3.7e5, 3.2e7, 3.8e8", "fastest_over_slowest": "4.9, 3.6, 2.5, 2"}}, "routes_in_r²SCAN+rVV10": {"barrier for hopping, in the easiest direction": "Routes of this height span the whole plane. On the corrected potential one of them has 2 moves, of 1.5 and 1.5 Å, and advances by (-1.3, 2.3) Å."}, "sites_and_saddles_in_r²SCAN+rVV10": {"lowest site": {"place": "an hcp hollow (above an atom of the second layer)", "nearest_neighbours_A": "3 Ru at 2.38", "height_over_the_clean_slab's_outermost_atom_A": 1.83, "most_displaced_atom_of_the_slab": "Ru, by 0.13 Å", "adatom's_Bader_charge_e": 0.88, "adatom's_Hirshfeld_moment_muB": 0.0, "change_in_the_work_function_eV": -0.89, "atoms_around_the_adatom_A": "Ta 0.00 0.00 0.00; Ru 1.41 -0.81 -1.74; Ru -1.41 -0.81 -1.74; Ru 0.00 1.63 -1.74; Ru 2.66 1.54 -1.81; Ru 0.00 -3.07 -1.81; Ru -2.66 1.54 -1.81; Ru 0.00 0.00 -3.93"}, "saddle of the hop": {"energy_over_the_lowest_site_eV": 0.541, "place": "0.2 Å from a bridge", "nearest_neighbours_A": "2 Ru at 2.31, 1 Ru at 2.69", "height_over_the_clean_slab's_outermost_atom_A": 1.84, "most_displaced_atom_of_the_slab": "Ru, by 0.13 Å", "adatom's_Bader_charge_e": 0.86, "adatom's_Hirshfeld_moment_muB": 0.0, "change_in_the_work_function_eV": -0.89, "adatom's_rough_share_of_the_motion_along_the_path": 0.91, "atoms_around_the_adatom_A": "Ta 0.00 0.00 0.00; Ru 0.54 -1.36 -1.79; Ru -0.91 1.15 -1.79; Ru 1.80 1.04 -1.70; Ru -2.19 -1.26 -1.76; Ru 3.15 -1.26 -1.82; Ru 0.48 3.36 -1.82; Ru -0.85 -0.49 -3.94; Ru -0.86 -3.58 -1.83; Ru -3.53 1.04 -1.83"}, "other site 1": {"energy_over_the_lowest_site_eV": 0.444, "place": "an fcc hollow (above no atom of the second layer)", "nearest_neighbours_A": "1 Ru at 2.38, 2 Ru at 2.39", "height_over_the_clean_slab's_outermost_atom_A": 1.86, "most_displaced_atom_of_the_slab": "Ru, by 0.12 Å", "adatom's_Bader_charge_e": 0.9, "adatom's_Hirshfeld_moment_muB": 0.0, "change_in_the_work_function_eV": -0.89, "atoms_around_the_adatom_A": "Ta 0.00 0.00 0.00; Ru -1.39 0.80 -1.77; Ru 0.00 -1.61 -1.77; Ru 1.39 0.80 -1.77; Ru -2.66 -1.54 -1.84; Ru 0.00 3.08 -1.84; Ru 2.67 -1.54 -1.84"}}, "clean_surface": {"work_function_eV": {"r²SCAN+rVV10": 5.23, "PBEsol": 5.25, "RPBE": 4.91}, "top_layer's_d_band_centre_from_the_Fermi_level_eV": {"r²SCAN+rVV10": {"Ru": -1.63}}}, "free_atom": {"moment_muB": {"r²SCAN+rVV10": 3.0, "PBEsol": 3.0, "RPBE": 3.0}}, "run_times": ["r²SCAN+rVV10 relaxation of a bulk metal in the DFT code (2 atoms): 12 s on 8 vCPUs (AMD EPYC).", "r²SCAN+rVV10 relaxation of a clean slab (64 atoms): 849 s on 16 vCPUs (AMD EPYC).", "search for sites and paths on the learned potential PET-MAD-S v1.6.0 (65 atoms): 206 s on 8 vCPUs (AMD EPYC).", "r²SCAN+rVV10 single points that steer the search in the DFT code, 2 runs (65 atoms): 192 to 377 s each on 16 vCPUs (AMD EPYC, AMD EPYC 9755).", "search for sites and paths on the learned potential PET-OMAD-S v1.0.0, corrected to the DFT points so far, 2 runs (65 atoms): 80 to 83 s each on 8 vCPUs (Intel Xeon).", "r²SCAN+rVV10 points that settle a minimum, and its search for lower states, in the DFT code, 2 runs (65 atoms): 739 to 762 s each on 16 vCPUs (AMD EPYC, Intel Xeon).", "r²SCAN+rVV10 points that settle a saddle, and its search for lower states, in the DFT code (65 atoms): 518 s on 16 vCPUs (AMD EPYC).", "r²SCAN+rVV10 single point of a clean slab, with the search for lower states, in the DFT code (64 atoms): 1,135 s on 16 vCPUs (AMD EPYC).", "r²SCAN+rVV10 states of a free atom in the DFT code (1 atoms): 49 s on 8 vCPUs (AMD EPYC).", "r²SCAN+rVV10 single points for the adatom's vibrations in the DFT code, 2 runs (65 atoms): 309 s each on 16 vCPUs (AMD EPYC 9755, Intel Xeon 6975P-C).", "PBEsol relaxation of a bulk metal in the DFT code (2 atoms): 8 s on 8 vCPUs (AMD EPYC).", "PBEsol relaxation of a clean slab, 2 runs (64 atoms): 26 to 295 s each on 16 vCPUs (AMD EPYC).", "PBEsol single point of a clean slab, with the search for lower states, in the DFT code (64 atoms): 287 s on 16 vCPUs (AMD EPYC).", "PBEsol states of a free atom in the DFT code (1 atoms): 16 s on 8 vCPUs (AMD EPYC).", "PBEsol points that settle a minimum, and its search for lower states, in the DFT code (65 atoms): 331 s on 16 vCPUs (Intel Xeon).", "PBEsol points that settle a saddle, and its search for lower states, in the DFT code (65 atoms): 305 s on 16 vCPUs (Intel Xeon).", "RPBE relaxation of a bulk metal in the DFT code (2 atoms): 8 s on 8 vCPUs (AMD EPYC).", "RPBE relaxation of a clean slab, 2 runs (64 atoms): 19 to 280 s each on 16 vCPUs (AMD EPYC).", "RPBE single point of a clean slab, with the search for lower states, in the DFT code (64 atoms): 216 s on 16 vCPUs (AMD EPYC).", "RPBE states of a free atom in the DFT code (1 atoms): 17 s on 8 vCPUs (AMD EPYC).", "RPBE points that settle a minimum, and its search for lower states, in the DFT code (65 atoms): 258 s on 16 vCPUs (Intel Xeon).", "RPBE points that settle a saddle, and its search for lower states, in the DFT code (65 atoms): 456 s on 16 vCPUs (Intel Xeon)."]}